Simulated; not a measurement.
{"formula": "Sc3CoNi8", "space_group": "R3m", "property": "electric field gradients and quadrupole couplings", "method": {"name": "r²SCAN", "program": "our DFT code", "known_error": "In our tests on 74 crystals, none a known magnet or with a U, 83 quadrupole couplings lay typically 10% from the measured ones, but small ones can be far off, and in four salts with nearly degenerate d orbitals Fe's Mössbauer splittings were mostly 1.6 to 3 times too large."}, "notes": ["The gradients are for atoms at rest. Vzz is the tensor's principal value of largest size. A coupling is the size of eQVzz/h, for the isotope's tabulated quadrupole moment Q (Stone, IAEA, INDC(NDS)-0833, 2021). A site's number counts its element's sites in the structure's order.", "The gradient at Ni1, Ni2, Ni3 and Ni4 is less sure than the known error says. In our repeats of gradients over 0.3 × 10²¹ V/m² that passed our other checks, our DFT code's and VASP's sizes differed by over a quarter at 17 of 48 sites of Ni and 12 of 44 of Ir, against 4% of all others.", "The gradients are those of the magnetic state, whose order, uneven filling of the orbitals or slight distortion can give a site a gradient or an asymmetry that the structure's symmetry forbids. Where it makes a site's atoms differ, the largest is given. An NQR line leaves out the hyperfine field of that order, which would split it.", "The remaining notes are on the crystal's structure and ground state.", "r²SCAN puts the magnetic metals Cr, Fe and Co too low in energy beside many of their compounds, so one that has been made can seem unstable, most of all where that element is among its competing phases.", "r²SCAN can give a metal moments that are too large, or that the real one lacks, and can choose the wrong order."], "caution": "Some of these results are doubtful; see the notes after them.", "structure": {"cell": {"a": 4.77, "c": 23.485}, "sites": [["Sc", "3a", 0, 0, 0], ["Sc", "3a", 0, 0, 0.13], ["Sc", "3a", 0, 0, 0.5162], ["Co", "3a", 0, 0, 0.6345], ["Ni", "3a", 0, 0, 0.3188], ["Ni", "3a", 0, 0, 0.819], ["Ni", "9b", 0.1673, 0.8327, 0.4016], ["Ni", "9b", 0.1682, 0.8318, 0.9028]], "relaxed_in": "r²SCAN", "starting_structure": "a calculated one from the Alexandria database"}, "values": {"sites": {"Sc1": {"Vzz_1e21_V_per_m2": 0.94, "asymmetry": 0.0, "Vzz_axis": "along c", "isotope": "45Sc", "quadrupole_coupling_size_MHz": 4.99, "highest_NQR_line_MHz": 1.07}, "Sc2": {"Vzz_1e21_V_per_m2": -0.1, "asymmetry": 0.0, "Vzz_axis": "along c (towards a neighbouring Sc)", "isotope": "45Sc", "quadrupole_coupling_size_MHz": 0.549, "highest_NQR_line_MHz": 0.118}, "Sc3": {"Vzz_1e21_V_per_m2": 0.26, "asymmetry": 0.0, "Vzz_axis": "along c (towards a neighbouring Co)", "isotope": "45Sc", "quadrupole_coupling_size_MHz": 1.36, "highest_NQR_line_MHz": 0.291}, "Co": {"Vzz_1e21_V_per_m2": 0.3, "asymmetry": 0.0, "isotope": "59Co", "quadrupole_coupling_size_MHz": 3.01, "highest_NQR_line_MHz": 0.644}, "Ni1": {"Vzz_1e21_V_per_m2": -0.51, "asymmetry": 0.0, "isotope": "61Ni", "quadrupole_coupling_size_MHz": 1.99, "highest_NQR_line_MHz": 0.995}, "Ni2": {"Vzz_1e21_V_per_m2": -3.94, "asymmetry": 0.0, "isotope": "61Ni", "quadrupole_coupling_size_MHz": 15.4, "highest_NQR_line_MHz": 7.71}, "Ni3": {"Vzz_1e21_V_per_m2": -3.27, "asymmetry": 0.62, "isotope": "61Ni", "quadrupole_coupling_size_MHz": 12.8, "highest_NQR_line_MHz": 6.8}, "Ni4": {"Vzz_1e21_V_per_m2": -2.72, "asymmetry": 0.56, "isotope": "61Ni", "quadrupole_coupling_size_MHz": 10.6, "highest_NQR_line_MHz": 5.59}}}, "ground_state": {"method": "r²SCAN", "program": "our DFT code", "energy_above_hull_meV_per_atom": 30, "magnetic_order": "ferromagnetic"}, "notes_on_the_results": {"notes": ["At Co, Ni1, Ni2, Ni3 and Ni4, a coarser mesh of k-points may change the gradient by up to a quarter, or by 0.04 × 10²¹ V/m² where it is small."]}, "run_times": {"this_property": ["Our DFT code, r²SCAN single point with electric field gradients, 2 runs (12 atoms, spin-polarised): 87 s (784 k-points) and 2.0 min (1,323 k-points) on 16 vCPUs."]}}